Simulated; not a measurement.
{"formula": "Bi2CoRuO8", "space_group": "Cmmm", "property": "effective masses", "method": {"name": "r²SCAN+U without spin–orbit coupling or phonons, as the bare bands' conductivity masses, averaged over each edge's carriers at 300 K", "program": "The DFT code and BoltzTraP2 26.3.1", "known_error": "Our tests don't cover masses that fail their checks, or that are from a gap under 0.1 eV."}, "notes": ["These masses can depend strongly on the U, and with the same U two codes differed by a quarter in one of our tests. Real carriers in such a crystal may hop as small polarons, which are left out.", "The remaining notes are on the crystal's structure and ground state.", "The magnetic orders were compared without spin–orbit coupling, which is strong on Ru, and can change which is lowest.", "r²SCAN+U can choose the wrong magnetic order, or give one to a crystal that really has none."], "caution": "Some of these results are doubtful; see the notes after them.", "structure": {"cell": {"a": 6.673, "b": 6.637, "c": 6.667}, "sites": [["Bi", "4k", 0, 0, 0.247], ["Co", "2b", 0.5, 0, 0], ["Ru", "2c", 0.5, 0, 0.5], ["O", "4g", 0.2044, 0, 0], ["O", "4h", 0.2072, 0, 0.5], ["O", "8n", 0, 0.3181, 0.2653]], "relaxed_in": "r²SCAN+U (U = 2.3 eV on Co)", "starting_structure": "a calculated one from the Alexandria database"}, "values": {"electron_mass_mₑ": null, "hole_mass_mₑ": null}, "ground_state": {"method": "r²SCAN+U", "program": "dft", "energy_above_hull_meV_per_atom": 76, "magnetic_order": "antiferromagnetic"}, "notes_on_the_results": {"notes": ["Carrier masses, by BoltzTraP2 on the DFT code's bands in r²SCAN+U without spin–orbit coupling, whose gap is 0.09 eV. They are averaged over the carriers in all of a band edge's valleys at 300 K, with one relaxation time, and over magnetic domains. The figures in these notes are only a guide, and aren't given as values.", "Electrons: 0.89 mₑ along c, 0.91 along a and 3.89 along b, with a harmonic mean of 1.21. Their density-of-states mass, with all bands and valleys, is 1.44 mₑ. At the edge's own wavevector, the next band of its spin lies 0.77 eV higher. Among the states within 0.1 eV of the edge, that vertical distance falls to about 0.42 eV.", "Holes: 0.85 mₑ along c, 1.04 along b and 1.24 along a, with a harmonic mean of 1.02. Their density-of-states mass, with all bands and valleys, is 2.01 mₑ. At the edge's own wavevector, the next band of its spin lies 0.46 eV lower. Among the states within 0.1 eV of the edge, that vertical distance falls to about 0.27 eV.", "The magnetic cell is twice as large as the crystal's primitive cell. That folds the bands, so the next band can be the same one, brought from another wavevector.", "With a gap under 0.1 eV the masses are unsure, since a slight error in the levels could close it, or change a light mass greatly.", "The remaining notes are on the crystal's structure and ground state.", "In its magnetic order, a distortion shifts atoms by up to 0.03 Å, which is averaged out in the structure that is given.", "The crystal has moments on Ru, which has no U, and in our tests on such compounds so narrow a gap in r²SCAN+U was typically a seventh of HSE06's."]}, "run_times": {"this_property": ["r²SCAN+U single point with band energies, 6 runs (24 atoms, 120 k-points, spin-polarised): from 23 s (bands at 1 k-point) to 68 s (bands at 320 k-points) on 16 vCPUs (AMD EPYC), summing to 5.0 min.", "BoltzTraP2, band interpolation and Boltzmann transport (24 atoms, 8 bands, 568 irreducible k-points): 8 s on 4 vCPUs (Intel Xeon).", "Together these used 81 vCPU-minutes."]}}